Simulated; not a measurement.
{"molecule": "SbCl3(NHMe2)", "what": "The cross section and rate for the ionisation of trichloro(dimethylamine)antimony by electrons, with its polarisability, in the gas", "formula": "C2H7Cl3NSb", "ligands": {"NHMe2": "dimethylamine"}, "about": "Each species is calculated as one molecule in vacuum, in its lowest form found. Molecules are chosen to fill series, and some have never been made.", "series": ["The ions of MCl3(NHMe2), in the gas", "The ions of SbCl3L (L neutral), in the gas"], "method": {"structure": "The lowest form found of the neutral, a singlet, from starts that the learned potential OrbMol-v2 proposed. It was relaxed in ωB97X-D3(BJ), in PySCF.", "cross_section": "The binary-encounter-Bethe (BEB) model of Kim and Rudd (Phys. Rev. A 50, 3954), a formula with no fitted constant, on the binding and kinetic energies of Hartree–Fock orbitals from PySCF 2.15.1. Those are in def2-TZVP. The level with the largest share (89%) of the orbital that ωB97X-D3(BJ)'s ion lacks is moved to ωB97M-V's vertical ionisation energy, as is any that lies above that, and the others keep Hartree–Fock's energies, which are often too deep. The rates depend strongly on those levels, so they're rougher than the peak. It's the total over all the ions that a collision gives, but leaves out excitation followed by autoionisation. Orbitals of like energies are listed together. Atoms beyond Ne have that basis uncontracted, and SBKJC core potentials, after Huo and Kim (Chem. Phys. Lett. 319, 576). Ionisation from those cores is left out.", "on_G₀W₀'s_levels": "The same sum, on ωB97X-D3(BJ)'s orbitals in that basis, with their binding energies from PySCF's G₀W₀ (density-fitted, by analytic continuation), and with no level moved. Each estimates a band of the photoelectron spectrum, without spin–orbit coupling, though beyond about 20 eV a real band often breaks up into satellites. Levels that DFT puts deeper than 40 eV only keep DFT's energies, and are marked so. A level's make-up is Löwdin's, in the free atoms' orbitals.", "dipole_and_polarisability": "ωB97M-V without its VV10 term, in PySCF, with all electrons in x2c-TZVPPall and diffuse functions. The polarisability is the electronic part alone, from the dipole in small static fields."}, "checks_against_measurements": ["On 13 measured peak cross sections of main-group molecules (etchants, CO2 and halides of Si, Ga, Ge and Sn), BEB on Hartree–Fock's levels is off by a mean of 1.54 Å² (20.6%), and it misses the limits that were set beforehand (20% in values, 50% in their differences, and 85% of those with the right sign). Its mean signed error is -9.8%, and its largest is 3.71 Å². Its differences between related molecules are 38% off, and 10 of the 11 that are clearly not zero have the right sign. On those 13, BEB on G₀W₀'s levels is off by 22.7%, and misses the limits too. On 7 more (alcohols, oxides of nitrogen and C2H2), which are too few to judge, the two are off by 12.5% and 20.6%, or 16.1% and 19.5% with a rough value for SiMe4.", "The rates, and the cross sections away from the peak, aren't checked.", "On 240 measured photoelectron bands up to 20 eV, of 50 small closed-shell molecules with no metal (matched in order), G₀W₀ is off by a mean of 0.24 eV (1.6%) and at most 1.0 eV, which passes the limit of 3% that was set beforehand. On 58 measured first bands of closed shells, many with heavy atoms, G₀W₀ is off by a mean of 0.15 eV (1.3%) and at most 0.5 eV, which passes the limit of 3% that was set beforehand. Radicals' aren't checked.", "On 16 measured polarisabilities (of hydrides, halides, three metallocenes and OsO4), ωB97M-V is off by a mean of 0.31 Å³ (3.6%), which passes the limit of 6% that was set beforehand, as do its trends. It had no case like this one, so this counts as unchecked."], "vertical_ionisation_energy_eV": {"ωB97M-V": 9.3, "PBE0-D3(BJ)": 9.05, "r²SCAN-D4": 8.89, "B2GP-PLYP-D3(BJ)": 9.23, "CCSD(T)": 9.28}, "Hartree–Fock_orbitals_[binding_eV,kinetic_eV,electrons]": [[9.9, 24.8, 2, "moved to the ionisation energy"], [11.6, 24.2, 4], [12.0, 34.0, 2], [12.2, 24.2, 2], [12.7, 22.7, 4], [13.6, 20.0, 2], [14.3, 21.3, 4], [15.1, 32.4, 4], [15.8, 27.3, 2], [17.4, 34.6, 2], [17.9, 24.8, 2], [19.2, 29.6, 2], [19.9, 18.1, 2], [24.5, 37.4, 2], [26.8, 37.1, 2], [28.4, 14.5, 2], [29.1, 14.6, 2], [30.0, 12.7, 2], [34.2, 46.8, 2], [307.0, 435.9, 4], [424.7, 601.9, 2]], "BEB_cross_section_Å²": {"10 eV": 0.128, "12 eV": 0.582, "15 eV": 2.83, "20 eV": 7.69, "30 eV": 14.5, "50 eV": 20.1, "70 eV": 21.0, "100 eV": 20.2, "200 eV": 15.7, "500 eV": 9.03, "1000 eV": 5.43}, "its_peak": {"eV": 70, "Å²": 21.0}, "BEB_rate_coefficient_for_Maxwellian_electrons_m³_per_s": {"kT = 2 eV": {"value": 4.6e-16, "with_the_methods'_highest_and_lowest_ionisation_energies": [4.6e-16, 5.2e-16]}, "kT = 3 eV": {"value": 4e-15, "with_the_methods'_highest_and_lowest_ionisation_energies": [4e-15, 4.3e-15]}, "kT = 5 eV": {"value": 2.7e-14, "with_the_methods'_highest_and_lowest_ionisation_energies": [2.7e-14, 2.8e-14]}, "kT = 10 eV": {"value": 1.5e-13, "with_the_methods'_highest_and_lowest_ionisation_energies": [1.5e-13, 1.5e-13]}}, "on_G₀W₀'s_levels": {"G₀W₀_levels_[binding_eV,kinetic_eV,electrons,make-up]": [[9.5, 28.9, 2, "37% Cl 3p, 21% N 2p"], [10.8, 24.5, 4, "98% Cl 3p"], [11.0, 32.3, 2, "49% Cl 3p, 29% N 2p"], [11.3, 24.4, 2, "99% Cl 3p"], [11.8, 22.8, 4, "96% Cl 3p"], [12.7, 19.7, 2, "67% Cl 3p"], [13.4, 21.3, 4, "69% Cl 3p"], [14.2, 32.6, 4, "47% C 2p, 34% H 1s"], [14.9, 27.8, 2, "59% C 2p, 37% H 1s"], [16.2, 35.8, 2, "46% C 2p, 30% N 2p"], [16.5, 25.6, 2, "43% C 2p, 20% H 1s"], [17.8, 32.1, 2, "32% C 2p, 31% N 2p"], [18.0, 15.5, 2, "42% Sb 5s, 23% Cl 3p"], [22.0, 38.3, 2, "36% H 1s, 27% C 2s"], [23.8, 14.6, 2, "91% Cl 3s"], [23.9, 38.3, 2, "48% C 2s, 30% H 1s"], [24.5, 14.7, 2, "90% Cl 3s"], [25.3, 12.5, 2, "76% Cl 3s"], [29.4, 47.5, 2, "47% N 2s, 20% C 2s"], [281.0, 435.5, 4, "99% C 1s", "DFT's"], [393.6, 601.4, 2, "100% N 1s", "DFT's"]], "BEB_cross_section_Å²": {"10 eV": 0.0849, "12 eV": 0.952, "15 eV": 4.02, "20 eV": 9.66, "30 eV": 17.3, "50 eV": 23.1, "70 eV": 23.9, "100 eV": 22.7, "200 eV": 17.4, "500 eV": 9.94, "1000 eV": 5.95}, "its_peak": {"eV": 68, "Å²": 23.9}, "BEB_rate_coefficient_for_Maxwellian_electrons_m³_per_s": {"kT = 2 eV": 6.2e-16, "kT = 3 eV": 5.2e-15, "kT = 5 eV": 3.4e-14, "kT = 10 eV": 1.7e-13}, "agreement": "Its first level, at 9.46 eV, is 2% above ωB97M-V's vertical ionisation energy without its spin–orbit shift. Its peak is 13% above that on Hartree–Fock's levels, and its rate at kT = 3 eV is 32% above theirs."}, "in_ωB97M-V": {"dipole_moment_D": 6.58, "mean_polarisability_Å³": 18.5}, "atoms_in_ωB97X-D3(BJ)_Å": "Sb 0.000 0.000 0.000; Cl 1.333 -1.918 -0.168; Cl -1.627 -0.624 -1.563; Cl -1.246 -0.905 1.813; C 0.612 1.660 -2.840; N 1.259 0.531 -2.170; C 2.662 0.793 -1.846; H 1.166 1.989 -3.737; H -0.410 1.382 -3.126; H 0.559 2.510 -2.140; H 1.176 -0.310 -2.731; H 2.713 1.602 -1.099; H 3.115 -0.109 -1.414; H 3.245 1.106 -2.730", "run_times": ["ωB97X-D3(BJ) relaxations of a neutral species, with its vibrations, and its single points in four functionals and with spin–orbit coupling, and its ions at that structure, its Hartree–Fock orbitals and its dipole in small fields, in PySCF (14 atoms): 906 s on 8 vCPUs (Intel Xeon).", "ωB97X-D3(BJ) single points of a neutral and its cation, with the neutral's Hartree–Fock orbitals and G0W0 levels, in PySCF (14 atoms): 157 s on 8 vCPUs (AMD EPYC)."]}